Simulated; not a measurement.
{"material": "amorphous Sb₂₂Ge₂₀Se₄₃S₁₅", "nominal_atomic_percent": {"Ge": 20.0, "S": 15.0, "Sb": 22.0, "Se": 43.0}, "how_its_cells_were_made": "A learned potential (a NEP) cooled 6 melts of about 100 atoms (starting temperature 1200 K) at 0.7 K/ps, under 0.3 GPa, and another, PET-MAD, annealed them. VASP, in r²SCAN+rVV10 without spin, then relaxed each glass's atoms and volume at 0 K. The melts were cooled under a load, which was chosen to bring six trial glasses near their measured densities. So fast a quench leaves more disorder than a real glass has, and the composition may really crystallise or unmix.", "cell": "Number 4 of 6. One cell's values scatter about the glass's.", "atoms_in_the_cell": {"Ge": 20, "S": 15, "Sb": 22, "Se": 43}, "structure": {"method": "A learned potential's quench, last relaxed in r²SCAN+rVV10 by our DFT code.", "cubic_cell_side_angstrom": 14.317, "positions_angstrom": {"Ge": [[1.88, 7.44, 1.16], [11.14, 4.65, 11.31], [4.77, 4.64, 9.24], [13.63, 5.09, 1.58], [1.66, 12.59, 10.24], [2.47, 10.73, 1.68], [2.7, 4.1, 0.67], [4.98, 10.33, 10.82], [4.63, 8.53, 7.0], [2.58, 5.47, 6.54], [8.11, 4.56, 3.28], [4.93, 12.08, 8.47], [12.3, 7.17, 6.85], [6.37, 7.58, 10.68], [8.91, 1.62, 11.36], [7.9, 14.07, 8.24], [10.18, 0.19, 5.87], [10.74, 12.28, 2.4], [9.85, 0.56, 14.1], [13.54, 0.49, 4.56]], "S": [[14.14, 6.75, 0.15], [13.33, 12.71, 3.86], [2.27, 12.96, 1.45], [0.81, 4.14, 6.18], [6.61, 5.9, 2.21], [1.53, 2.84, 13.55], [5.99, 8.23, 5.01], [4.28, 2.8, 1.55], [2.24, 13.43, 12.23], [8.04, 1.75, 13.41], [5.94, 13.99, 7.08], [2.91, 5.78, 8.75], [3.01, 13.49, 8.68], [7.06, 9.56, 9.94], [8.78, 12.06, 7.77]], "Sb": [[1.33, 12.0, 4.83], [13.39, 10.87, 13.55], [11.18, 12.69, 7.52], [1.41, 4.23, 11.46], [9.87, 8.22, 3.5], [0.07, 0.35, 12.19], [3.98, 1.48, 10.26], [9.73, 8.97, 13.97], [2.0, 2.31, 4.98], [12.3, 5.0, 3.98], [8.67, 7.11, 6.03], [12.62, 3.06, 14.25], [4.73, 13.1, 1.61], [7.89, 9.48, 1.79], [6.57, 12.62, 5.05], [5.87, 8.41, 14.3], [13.28, 10.09, 9.67], [4.31, 6.87, 3.88], [8.58, 11.32, 12.63], [6.21, 3.99, 0.6], [12.13, 10.69, 5.67], [13.44, 7.34, 10.58]], "Se": [[8.85, 12.79, 0.57], [0.37, 1.8, 3.0], [4.48, 4.7, 5.38], [3.5, 6.05, 13.99], [4.72, 10.64, 2.52], [11.08, 1.59, 1.52], [1.47, 10.24, 10.49], [0.23, 10.97, 6.9], [10.92, 6.87, 10.45], [14.17, 6.71, 8.17], [9.19, 1.56, 7.57], [11.02, 9.06, 7.5], [4.47, 3.94, 11.47], [4.83, 14.2, 3.95], [13.08, 3.5, 10.66], [0.71, 0.48, 6.41], [2.32, 9.51, 14.02], [9.57, 10.88, 4.16], [13.13, 7.38, 4.6], [10.7, 5.47, 6.71], [13.78, 13.42, 9.95], [1.51, 4.74, 2.61], [7.53, 7.07, 12.73], [7.8, 4.65, 5.56], [1.54, 2.23, 9.81], [6.04, 10.86, 13.24], [7.56, 2.52, 2.29], [11.68, 10.18, 1.16], [6.71, 5.99, 8.94], [7.23, 0.11, 10.48], [13.16, 13.36, 14.16], [11.64, 1.82, 5.01], [10.79, 4.79, 13.63], [2.43, 7.71, 5.7], [4.15, 8.02, 11.2], [4.97, 2.62, 8.05], [4.09, 10.93, 6.47], [10.87, 0.4, 11.94], [9.15, 3.7, 10.29], [8.53, 14.24, 4.2], [0.98, 9.87, 3.27], [11.64, 10.72, 11.64], [10.17, 5.48, 2.47]]}}, "density": {"method": "The volume that VASP's r²SCAN+rVV10 gave after the learned potential's quench.", "known_error": "It was about 4% under the measured density in 32 chalcogenide glasses and films.", "g_per_cm3": 4.53}, "thermal_conductivity": {"method": "Calculated by the harmonic theory of Allen and Feldman, in r²SCAN+rVV10 without spin, by our plane-wave PAW DFT code. That relaxed the cell's atoms again at its volume, to 0.003 eV/Å, and found its force constants by perturbation theory, at 300 eV and Γ. They were interpolated to 4×4×4 wavevectors, with the long-ranged forces of the Born charges. A mode's diffusivity sums its couplings to the others by the heat flux, and we gave that sum's delta function a Gaussian's standard deviation of 0.43 meV, which is four spacings of the lower half of the modes. The modes have Bose–Einstein statistics, and the structure is frozen at every temperature. Anharmonicity, the long free paths of sound waves, any electrons' heat and a film's interfaces are left out.", "known_error": "It usually reads low, and it failed its check on changes. For about 35 chalcogenide glasses and films at room temperature, it gave a median of about 0.75 of the measured value, and 0.6 to 1.15 for eight in ten. Most bulk selenides read about 0.7, as did Ge₂Sb₂Te₅, the best-measured film, while one laboratory's films and two Te-rich glasses mostly read high. It followed the changes among bulk Ge–Ga–Se glasses, but among like tellurides it did worse than assuming none. Other temperatures are unchecked, and many such glasses soften or crystallise below 600 K.", "at_300_k_w_per_m_k": 0.154, "along_x_y_and_z_at_300_k_w_per_m_k": [0.161, 0.161, 0.14], "by_temperature_w_per_m_k": {"100 K": 0.139, "150 K": 0.147, "200 K": 0.151, "250 K": 0.153, "300 K": 0.154, "400 K": 0.155, "500 K": 0.156, "600 K": 0.156}}, "dielectric_response": {"method": "Perturbation theory in r²SCAN+rVV10 by our DFT code, on one shifted k-point, with the ions' part from the harmonic modes at Γ. One soft mode can dominate that part in a cell.", "known_error": "These weren't checked against measurements, and defect levels in a quenched cell's gap can inflate them. In 99 chalcogenide cells the electronic constant was a median 6% above that of a method in VASP, and the static one 9%.", "electronic_dielectric_constant": 8.55, "static_dielectric_constant": 16.9, "mean_born_charges_e": {"Ge": 2.44, "S": -1.92, "Sb": 2.37, "Se": -1.68}}, "run_times": ["r²SCAN+rVV10 relaxation, perturbation theory with a field and Allen–Feldman sums in our DFT code (100 atoms): 950 s on 16 vCPUs (AMD EPYC)."]}